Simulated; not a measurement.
{"formula": "Sr2InTcO6", "space_group": "P2_1/c", "property": "relaxed structure and formation energy", "method": {"name": "r²SCAN", "program": "dft", "known_error": "On oxides and halides in our tests, it missed measured formation enthalpies by 0.07 eV per atom and volumes by 1% on average. Its competing phases and elements may have used any of our builds. Put on one zero, their energies agreed within 0.13 meV per atom in nine of ten, but about one magnetic run in fifty ended in another state."}, "notes": ["A learned potential took the relaxation's first steps, and DFT finished it. No distortion of lower symmetry was looked for, except any that an order of spins or orbitals brings, so the crystal may be unstable against one.", "The hull is built from a list of measured and predicted phases of these elements, in the same method. Most of those were relaxed by a learned potential and then loosely by DFT, which in a few left the potential's cell as it was.", "In our tests the cohesive energies of 22 transition metals missed by 0.4 eV per atom on average, and a compound carries its elements' errors in proportion.", "The density takes Tc's mass number as 98.", "A label such as O1 counts that element's sites, in the structure's order.", "Our list of phases has no other structure of this formula, so none was compared.", "Technetium has no stable isotope, so this crystal is radioactive.", "Without a U, r²SCAN can turn an insulating oxide or halide with moments into a metal.", "r²SCAN can give a metal moments that are too large, or that the real one lacks, and can choose the wrong order."], "caution": "Some of these results are doubtful; see the notes after them.", "structure": {"cell": {"a": 5.709, "b": 5.72, "c": 9.877, "beta": 125.58}, "sites": [["Sr", "4e", 0.256, 0.0304, 0.7492], ["In", "2a", 0, 0, 0], ["Tc", "2d", 0.5, 0, 0.5], ["O", "4e", 0.1969, 0.0115, 0.2631], ["O", "4e", 0.2608, 0.7082, 0.0377], ["O", "4e", 0.3335, 0.2288, 0.0333]], "relaxed_in": "r²SCAN", "before_relaxation": {"source": "a calculated one from the Alexandria database", "space_group": "P2_1/c", "cell": {"a": 5.747, "b": 5.802, "c": 9.949, "beta": 125.05}, "sites": [["Sr", "4e", 0.2576, 0.0355, 0.7502], ["In", "2a", 0, 0, 0], ["Tc", "2d", 0.5, 0, 0.5], ["O", "4e", 0.1885, 0.0191, 0.2621], ["O", "4e", 0.2635, 0.7021, 0.0377], ["O", "4e", 0.3406, 0.2242, 0.0404]]}}, "values": {"formation_energy_eV_per_atom": -2.37, "energy_above_hull_meV_per_atom": 12, "cohesive_energy_eV_per_atom": 5.3, "band_gap_eV": 0.0, "states_at_fermi_level_per_eV_per_atom": 0.08, "unenhanced_sommerfeld_coefficient_mJ_per_K2_per_mol_of_atoms": 0.19, "density_g_per_cm3": 6.13, "volume_Å3_per_atom": 13.12, "magnetic_order": "ferromagnetic", "kind_of_order_is_decided_in_this_method": true, "net_moment_μB_per_formula_unit": 2.0, "dimensions_of_bonding": 3, "is_polar": false, "nearest_neighbours_Å": {"Tc–O": 1.94, "In–O": 2.12, "Sr–O": 2.51}, "neighbours": {"Sr": "10 O at 2.51 to 3.20 Å [2 more O at 3.34 to 3.38 Å]", "In": "6 O (2 at 2.12, 2 at 2.15 and 2 at 2.17 Å) [InO₆ octahedron]", "Tc": "6 O (4 at 1.94 and 2 at 2.00 Å) [TcO₆ octahedron]", "O1": "1 Tc at 1.94 Å, 1 In at 2.15 Å (Tc–O–In 158°) and 4 Sr (2 at 2.53 to 2.66 and 2 at 3.13 to 3.20 Å)", "O2": "1 Tc at 2.00 Å, 1 In at 2.12 Å (Tc–O–In 157°) and 3 Sr (1 at 2.51, 1 at 2.74 and 1 at 2.84 Å)", "O3": "1 Tc at 1.94 Å, 1 In at 2.17 Å (Tc–O–In 158°) and 3 Sr (1 at 2.54, 1 at 2.78 and 1 at 2.81 Å)"}, "shortest_distances_of_other_pairs_Å": {"Sr–In": 3.35, "Sr–Tc": 3.36, "Sr–Sr": 3.99}, "lowest_mixture_of_other_formulas": [{"formula": "SrIn2O4", "space_group": "Pnma", "share_of_atoms": 0.35, "formation_energy_eV_per_atom": -2.242, "structure_is_from": "the Materials Project"}, {"formula": "Sr2TcO4", "space_group": "I4/mmm", "share_of_atoms": 0.35, "formation_energy_eV_per_atom": -2.622, "structure_is_from": "the Materials Project"}, {"formula": "SrTcO4", "space_group": "I4_1/a", "share_of_atoms": 0.3, "formation_energy_eV_per_atom": -2.267, "structure_is_from": "OQMD"}], "energy_above_that_mixture_meV_per_atom": 12}, "notes_on_the_results": {"notes": ["The states at the Fermi level are averaged over about 0.1 eV. Its bands overlap so little that this average may be what gives it most of them, so they and the Sommerfeld coefficient are only rough.", "Through its 10 O, Sr shares faces with 2 Sr, 2 In and 2 Tc, edges with 4 Sr, 2 In and 2 Tc, and corners with 8 Sr. Through its 6 O, In shares faces with 4 Sr, edges with 4 Sr, and corners with 6 Tc. Through its 6 O, Tc shares faces with 4 Sr, edges with 4 Sr, and corners with 6 In.", "The formation energy is relative to fcc Sr (ferromagnetic in r²SCAN, unlike the real metal; the moments lower that metal by about 8 meV per Sr atom), tetragonal In, hcp Tc and O₂ molecules.", "The gap depends on the magnetic order: on the k-points of the final runs in r²SCAN, an order with opposed spins at +9.4 meV per Tc has a gap of about 0.3 eV, where the given order has none.", "Any gap is under 0.05 eV, as the valence and conduction bands touch or nearly do. They are at most 0.02 eV apart."]}, "run_times": {"relaxation_and_ground_state": ["The learned potential PET-MAD, first guess at the structure, which DFT may not use (20 atoms): 10 s on 4 vCPUs (AMD EPYC).", "r²SCAN single point, 2 runs (20 atoms): 27 s (96 k-points, light settings) and 36 s (36 k-points, spin-polarised) on 4 vCPUs (Intel Xeon).", "r²SCAN single point, 15 runs (spin-polarised): from 7 s (20 atoms, 96 k-points, light settings) to 2.0 min (40 atoms, 192 k-points) on 16 vCPUs, summing to 11 min.", "r²SCAN relaxation, 3 runs (spin-polarised): from 30 s (20 atoms, 150 k-points, 10 steps) to 1.8 min (40 atoms, 36 k-points, 6 steps) on 16 vCPUs, summing to 3.4 min.", "r²SCAN single point with band energies, 5 runs (20 atoms, 384 k-points, spin-polarised): from 19 s to 68 s (both of those: bands at 10 k-points) on 16 vCPUs, summing to 4.2 min.", "Together these used 4.9 vCPU-hours."]}}